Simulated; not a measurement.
{"formula": "CaCu3Ga2Ta2O12", "space_group": "Pn-3", "property": "magnetic ground state among collinear orders", "method": {"name": "r²SCAN+U (U = 3 eV on Cu)", "program": "dft", "known_error": "It can choose the wrong order, or give one to a crystal that really has none, and on three antiferromagnets of divalent Cu in our tests, r²SCAN with a U made the strongest coupling 1.3 to 1.9 times the measured one. Its competing phases and elements may have used any of our builds. Put on one zero, their energies agreed within 0.13 meV per atom in nine of ten, but about one magnetic run in fifty ended in another state."}, "notes": ["The moments are spins alone, and a site's is that within a sphere whose radius is about 0.4 of its atom's shortest bond.", "The values with spin–orbit coupling rest on a further run, with no atom moved and the spins started along c. All the others leave it out.", "In our tests on ten oxides and oxychlorides of divalent Cu, the gap in r²SCAN with a U missed measured ones by 0.4 eV on average, and was from 1.0 too narrow to 0.4 too wide."], "caution": "Some of these results are doubtful; see the notes after them.", "structure": {"origin_choice": 2, "cell": {"a": 7.462}, "sites": [["Ca", "2a", 0.25, 0.25, 0.25], ["Cu", "6d", 0.25, 0.75, 0.75], ["Ga", "4b", 0, 0, 0], ["Ta", "4c", 0.5, 0.5, 0.5], ["O", "24h", 0.0537, 0.5724, 0.7497]], "relaxed_in": "r²SCAN+U (U = 3 eV on Cu)", "starting_structure": "a calculated one from the Open Quantum Materials Database"}, "values": {"magnetic_order": "antiferromagnetic", "kind_of_order_is_decided_in_this_method": true, "net_moment_μB_per_formula_unit": 0.0, "site_moments_μB": {"Cu": [0.7, -0.7], "O": [0.07, -0.07]}, "with_spin_orbit": {"sizes_of_spin_moments_μB": {"Cu": 0.69}}, "without_it_on_the_same_k_points": {"sizes_of_spin_moments_μB": {"Cu": 0.7}}, "list_of_orders": [{"order": "the ground state's order (spins opposed in all of the Cu–Cu pairs at 3.73 Å, none at 5.28 Å and all at 6.46 Å)", "energy_meV_per_magnetic_atom": -0.5}, {"order": "spins opposed in half of the Cu–Cu pairs at 3.73 Å, half at 5.28 Å and half at 6.46 Å", "energy_meV_per_magnetic_atom": -0.2}, {"order": "parallel spins", "energy_meV_per_magnetic_atom": 0}, {"order": "spins opposed in 1/3 of the Cu–Cu pairs at 3.73 Å, 2/3 at 5.28 Å and all at 6.46 Å", "energy_meV_per_magnetic_atom": 0.1}]}, "ground_state": {"method": "r²SCAN+U", "program": "dft", "energy_above_hull_meV_per_atom": 35}, "notes_on_the_results": {"notes": ["By their coarse meshes of k-points, the list's energies can be several meV off.", "The lowest orders that were compared lie within 1 meV per magnetic atom of each other, so in this method the crystal would order only below about 10 K, if at all, unless other pairs of spins couple more strongly.", "Spins are opposed in all of the Cu–Cu pairs at 3.73 Å and in none at 5.28 Å. The spins form alternating (111) layers, 2.2 Å apart.", "This is the lowest state found from 11 collinear starts. The list's distances and energies, per Cu, are from rougher runs with fewer k-points, on the structure relaxed from parallel spins. With the full k-points, and relaxed only where that promised a gain, this state lies 0.5 meV per Cu below parallel spins. Relaxing this order promised next to no gain, so its structure is the one to which the parallel start relaxed. The list leaves out further states, from +0.3 up.", "The electrons with a U may settle in several states, and this is the lowest that a search found in this cell."]}}